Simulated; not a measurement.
{"molecule": "TiBr4", "what": "The cross section and rate for the ionisation of titanium tetrabromide by electrons, with its polarisability, in the gas", "formula": "Br4Ti", "about": "Each species is calculated as one molecule in vacuum, in its lowest form found. Molecules are chosen to fill series, and some have never been made.", "series": ["The ions of MBr4, in the gas", "The ions of TiBr3X, in the gas", "The ions of TiX4, in the gas", "The ions of TiCl₄₋ₙBrₙ, in the gas", "The ions of TiBrₙ, in the gas"], "method": {"structure": "The lowest form found of the neutral, a singlet, from starts that the learned potential OrbMol-v2 proposed. It was relaxed in ωB97X-D3(BJ), in PySCF.", "cross_section": "The binary-encounter-Bethe (BEB) model of Kim and Rudd (Phys. Rev. A 50, 3954), a formula with no fitted constant, on the binding and kinetic energies of Hartree–Fock orbitals from PySCF 2.15.1. Those are in def2-TZVP. The level with the largest share (94%) of the orbital that ωB97X-D3(BJ)'s ion lacks is moved to ωB97M-V's vertical ionisation energy, as is any that lies above that, and the others keep Hartree–Fock's energies, which are often too deep. The rates depend strongly on those levels, so they're rougher than the peak. It's the total over all the ions that a collision gives, but leaves out excitation followed by autoionisation. Orbitals of like energies are listed together. Atoms beyond Ne have that basis uncontracted, and SBKJC core potentials, after Huo and Kim (Chem. Phys. Lett. 319, 576). Ionisation from those cores is left out.", "on_G₀W₀'s_levels": "The same sum, on ωB97X-D3(BJ)'s orbitals in that basis, with their binding energies from PySCF's G₀W₀ (density-fitted, by analytic continuation), and with no level moved. Each estimates a band of the photoelectron spectrum, without spin–orbit coupling, though beyond about 20 eV a real band often breaks up into satellites. Levels that DFT puts deeper than 40 eV only keep DFT's energies, and are marked so. A level's make-up is Löwdin's, in the free atoms' orbitals.", "dipole_and_polarisability": "ωB97M-V without its VV10 term, in PySCF, with all electrons in x2c-TZVPPall and diffuse functions. The polarisability is the electronic part alone, from the dipole in small static fields."}, "checks_against_measurements": ["On 1 measured peak cross section of a transition metal's compound, BEB on Hartree–Fock's levels is off by 0.30 Å² (2.0%), but that is too few to judge. BEB on G₀W₀'s levels is off by 9.7%.", "The rates, and the cross sections away from the peak, aren't checked.", "On 23 measured first photoelectron bands of transition metals' compounds (mostly closed shells), G₀W₀ is off by a mean of 0.25 eV (2.6%) and at most 0.7 eV, which passes the limit of 5% that was set beforehand. Their deeper levels aren't checked.", "On 16 measured polarisabilities (of hydrides, halides, three metallocenes and OsO4), ωB97M-V is off by a mean of 0.31 Å³ (3.6%), which passes the limit of 6% that was set beforehand, as do its trends. It had no case like this one, so this counts as unchecked."], "vertical_ionisation_energy_eV": {"ωB97M-V": 10.66, "PBE0-D3(BJ)": 10.33, "r²SCAN-D4": 10.1, "B2GP-PLYP-D3(BJ)": 10.49, "CCSD(T)": 10.61}, "Hartree–Fock_orbitals_[binding_eV,kinetic_eV,electrons]": [[11.5, 19.0, 6, "moved to the ionisation energy"], [12.8, 18.1, 6], [13.1, 20.0, 4], [13.7, 29.6, 6], [14.4, 18.6, 2], [28.4, 15.1, 6], [28.8, 13.2, 2], [55.0, 66.7, 6], [85.5, 37.7, 2]], "BEB_cross_section_Å²": {"12 eV": 0.599, "15 eV": 3.17, "20 eV": 8.09, "30 eV": 13.7, "50 eV": 17.7, "70 eV": 18.0, "100 eV": 17.0, "200 eV": 13.0, "500 eV": 7.36, "1000 eV": 4.41}, "its_peak": {"eV": 64, "Å²": 18.1}, "BEB_rate_coefficient_for_Maxwellian_electrons_m³_per_s": {"kT = 2 eV": {"value": 4.4e-16, "with_the_methods'_highest_and_lowest_ionisation_energies": [4.4e-16, 5.7e-16]}, "kT = 3 eV": {"value": 4e-15, "with_the_methods'_highest_and_lowest_ionisation_energies": [4e-15, 4.7e-15]}, "kT = 5 eV": {"value": 2.7e-14, "with_the_methods'_highest_and_lowest_ionisation_energies": [2.7e-14, 3e-14]}, "kT = 10 eV": {"value": 1.4e-13, "with_the_methods'_highest_and_lowest_ionisation_energies": [1.4e-13, 1.5e-13]}}, "on_G₀W₀'s_levels": {"G₀W₀_levels_[binding_eV,kinetic_eV,electrons,make-up]": [[10.8, 19.3, 6, "100% Br 4p"], [11.9, 18.2, 6, "93% Br 4p"], [12.1, 23.1, 4, "77% Br 4p, 22% Ti 3d"], [12.4, 33.7, 6, "76% Br 4p, 20% Ti 3d"], [13.2, 18.7, 2, "85% Br 4p"], [24.2, 15.4, 6, "94% Br 4s"], [24.7, 13.5, 2, "84% Br 4s"], [47.0, 65.4, 6, "99% Ti 3p", "DFT's"], [72.3, 37.1, 2, "98% Ti 3s", "DFT's"]], "BEB_cross_section_Å²": {"12 eV": 0.583, "15 eV": 4.23, "20 eV": 9.49, "30 eV": 15.6, "50 eV": 19.7, "70 eV": 20.0, "100 eV": 18.8, "200 eV": 14.2, "500 eV": 8.04, "1000 eV": 4.8}, "its_peak": {"eV": 63, "Å²": 20.1}, "BEB_rate_coefficient_for_Maxwellian_electrons_m³_per_s": {"kT = 2 eV": 5.6e-16, "kT = 3 eV": 5e-15, "kT = 5 eV": 3.3e-14, "kT = 10 eV": 1.6e-13}, "agreement": "Its first level, at 10.75 eV, is within 1% of ωB97M-V's vertical ionisation energy without its spin–orbit shift. Its peak is 11% above that on Hartree–Fock's levels, and its rate at kT = 3 eV is 23% above theirs."}, "in_ωB97M-V": {"dipole_moment_D": 0.0, "mean_polarisability_Å³": 18.6}, "atoms_in_ωB97X-D3(BJ)_Å": "Ti 0.000 0.000 0.000; Br 1.673 -1.253 -0.959; Br 0.690 2.185 0.197; Br -0.483 -0.843 2.084; Br -1.882 -0.094 -1.318", "run_times": ["ωB97X-D3(BJ) relaxations of a neutral species, with its vibrations, and its single points in four functionals and with spin–orbit coupling, and its ions at that structure, its Hartree–Fock orbitals and its dipole in small fields, in PySCF (5 atoms): 1,574 s on 8 vCPUs (AMD EPYC).", "ωB97X-D3(BJ) single points of a neutral and its cation, with the neutral's Hartree–Fock orbitals and G0W0 levels, in PySCF (5 atoms): 348 s on 4 vCPUs (Intel Xeon)."]}